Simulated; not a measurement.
{"formula": "CrNi14Sb", "space_group": "P4/mmm", "property": "magnetocrystalline anisotropy and orbital moments", "method": {"name": "r²SCAN with spin–orbit coupling, in the projected form, by second variation, summed by tetrahedra", "program": "dft", "known_error": "On 20 ferromagnetic metals in our tests, given their measured structures and orders, it had the measured easy direction for 16 and the anisotropy constant within a factor of two for 10, but another order can reverse its sign. r²SCAN has no unique form for spins that can tilt. On 60 random magnets with small cells, in the DFT code but with smearing, older PAW data and coarser k-meshes, the spin–orbit part in its multicollinear form, which we trust less, differed from the projected form's by a median of 21%, and had the other sign for 6. In the projected form, second variation came within 10% of self-consistent runs for 56 of the 58 of those that had both."}, "notes": ["The anisotropy field is 2K/M, the magnetic hardness is √(K/μ₀M²), and the bound on the energy product is for a coercivity as large as that field.", "The anisotropy is for 0 K, and includes the dipolar energy. We haven't tested the orbital moments against measurements.", "The remaining notes are on the crystal's structure and ground state.", "r²SCAN puts the magnetic metals Cr, Fe and Co too low in energy beside many of their compounds, so one that has been made can seem unstable, most of all where that element is among its competing phases.", "r²SCAN can give a metal moments that are too large, or that the real one lacks, and can choose the wrong order."], "caution": "The crystal's structure or ground state is in some doubt; see the notes after the results.", "structure": {"cell": {"a": 5.032, "c": 7.09}, "sites": [["Cr", "1a", 0, 0, 0], ["Ni", "1b", 0, 0, 0.5], ["Ni", "1d", 0.5, 0.5, 0.5], ["Ni", "2e", 0, 0.5, 0.5], ["Ni", "2f", 0, 0.5, 0], ["Ni", "8r", 0.2463, 0.2463, 0.2614], ["Sb", "1c", 0.5, 0.5, 0]], "relaxed_in": "r²SCAN", "starting_structure": "a calculated one from the Alexandria database"}, "values": {"anisotropy_constant_MJ_per_m3": 0.18, "anisotropy_energy_meV_per_magnetic_atom": 0.015, "easy_axis": "c", "direction_is_clear_of_the_k_point_error": true, "anisotropy_field_T": 1.5, "magnetic_hardness_parameter": 1.57, "bound_on_the_energy_product_kJ_per_m3": 18, "spin_magnetisation_T": 0.3, "orbital_moments_μB": {"spins along c": {"Cr": 0.004, "Ni1": 0.057, "Ni2": 0.062, "Ni3": 0.049, "Ni4": 0.02, "Ni5": 0.041}, "spins along a": {"Cr": 0.009, "Ni1": 0.069, "Ni2": 0.061, "Ni3": 0.051, "Ni4": 0.019, "Ni5": 0.038}}}, "ground_state": {"method": "r²SCAN", "program": "dft", "energy_above_hull_meV_per_atom": 46, "magnetic_order": "ferrimagnetic", "kind_of_order_is_decided_in_this_method": false}, "notes_on_the_results": {"notes": ["In the calculated order, spins are parallel out to 2.52 Å, and opposed in all of the Cr–Ni5 pairs at 2.55 Å and in none of the Ni5–Ni5 pairs at 2.55 Å. That leaves out the Ni atoms with smaller moments. An element's sites are numbered as they come in the structure. The real crystal's pattern can be another.", "Spin–orbit coupling is added to the collinear state by second variation. In r²SCAN the spin moments within atomic spheres are Cr −2.86, Ni1 0.93, Ni2 0.89, Ni3 0.79, Ni4 0.23, Ni5 0.58 μB. The magnetic atoms are taken to be those of Cr, Ni1, Ni2, Ni3 and Ni5.", "The easy axis is c. Spins at right angles to it, along a, cost 0.0154 meV per magnetic atom more, so K = 0.178 MJ/m³, to within about 0.035 from the k-points and how they are summed.", "In meV per magnetic atom, the energy along a less that along c is made of +0.0192 from spin–orbit coupling in second variation with smearing, +0.0031 from removing the smearing and −0.0069 from the dipolar fields between the atoms (without a sample's shape). Half the change in each element's spin–orbit energy is Cr −0.0013, Ni +0.0102, Sb +0.0100. That splits what two elements cause together equally between them, and would add up to the first part if second order were exact.", "Orbital moments are means over a site's atoms, projected on orthogonalised (Löwdin) atomic orbitals, in second variation, and positive where parallel to the atom's spin.", "The dipolar part is summed over the spin density of the run without spin–orbit coupling. It leaves out each atom's field on itself, taking an atom to be all the points that lie nearest to it.", "In its projected form, r²SCAN sees the spin density only along the direction that is being tested, so a tilt of the spins away from that direction has no exchange field.", "By the DFT code's own check, the state without spin–orbit coupling may be unstable. No lower one was sought, and it could have another anisotropy.", "The finest k-mesh has 1,728 points. The directions' energies are summed on it by tetrahedra, which have no smearing but converge more slowly with the k-mesh. The density, the spin and orbital moments and the elements' shares have a Gaussian smearing of 0.1 eV. The PAW data and the cutoff, of 528 eV, are the defaults of the DFT code.", "The remaining notes are on the crystal's structure and ground state.", "The magnetic order is undecided, since the lowest states are too close to rank with confidence."]}, "run_times": {"this_property": ["r²SCAN single point (16 atoms, 216 k-points, spin-polarised): 28 s on 8 vCPUs (Intel Xeon).", "NumPy and SciPy, dipolar sum over the spin density: 5 s on 8 vCPUs (Intel Xeon).", "r²SCAN single point with force-theorem magnetic anisotropy, continued from the converged state (16 atoms, 216 k-points, 1,728-point k-mesh for the non-self-consistent bands, spin-polarised): 4.1 min on 8 vCPUs (Intel Xeon).", "Together these used 37 vCPU-minutes."]}}